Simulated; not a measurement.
{"material": "amorphous Nb₀.₉Hf₀.₁O₂.₄₅ on Ge", "family": "amorphous insulators on silicon, germanium and other cubic channels", "design": {"channel": "Ge", "host": "Nb", "guest": "Hf", "share": 0.1, "nitrogen": 0}, "what": "one cell of amorphous Nb₀.₉Hf₀.₁O₂.₄₅", "formula": "Hf3Nb26O71", "method": "Quenched from the melt with the learned potential PET-MAD, which also gave the vibrations, and relaxed with its cell in r²SCAN (our DFT code). The gap with vibrations is from one snapshot, so its difference from the gap at rest is noisy. A gap is at Γ. It passes over one filled level for every 20 anions, and up to as many empty ones that are spread over fewer than ten atoms. Our DFT code is version 0.2.0, and VASP is version 6.6.1, in our patched build r10. PET-MAD gives forces in two ways, as the gradient of its energy and by a quicker direct prediction, which needn't agree with it. This cell was quenched with the gradient, and the glasses in the method's own check against measurements with the direct forces. The optical permittivity is from r²SCAN in VASP.", "check_against_measurements": {"summary": "This method failed its check, against internal photoemission from one group on 12 channels and photoemission from seven groups on silicon. Between channels, a change in the insulator's conduction edge over the channel's valence edge was 0.68 eV off (root mean square), where 0.5 was allowed and predicting no change gives 0.70. A change of insulator was 0.69 eV off for electrons, against 0.64, and 0.87 for holes, against 0.92. Without silica, both were about twice as far off as predicting no change. Against internal photoemission, the conduction edges of insulators other than silica lay 0.5 eV too low on silicon, on average, and 0.5 eV too high on germanium. Barriers for holes were 0.7 eV too high on average, and Al₂O₃'s and HfO₂'s on silicon 0.9 to 2.3 eV too high. Nine of the alloy channels weren't compared, SiGe among them. The channel's gap, which the barrier for electrons subtracts, is unchecked, as are the density, the permittivity and the bonds.", "properties": {}}, "caveats": ["By our own rule, a cell is partly crystallised if its cations' strongest Bragg peak is over half a perfect crystal's. Glassy ones have 0.15 to 0.4 of it, and some lie between.", "The hybrid's gaps of these glasses can miss those of real films by about 2 eV either way. Silica's is 9.9 eV against a measured 8.9 (Afanas'ev and Stesmans, 2000)."], "quench_ps": 13.8, "partly_crystallised": false, "density_g_cm3": 4.042, "optical_permittivity_zz": 4.066, "gap_ev": {"r2scan": 3.405, "hse06": 4.423, "dielectric_dependent_pbe0": 5.148, "dielectric_dependent_pbe0_with_vibrations": 4.943}, "cations": {"Hf": {"anions_around": 6.333, "median_bond_angstrom": 2.093}, "Nb": {"anions_around": 5.269, "median_bond_angstrom": 1.939}}, "largest_force_left_ev_angstrom": 0.033, "structure_from_learned_potential": {"lattice_angstrom": [[12.009, 0.0, 0.0], [0.0, 12.009, 0.0], [0.0, 0.0, 12.009]], "sites_fractional": [["O", 0.852, 0.34, 0.7487], ["O", 0.5452, 0.7232, 0.9773], ["O", 0.7103, 0.9276, 0.9246], ["Hf", 0.7832, 0.9725, 0.0752], ["Nb", 0.742, 0.4579, 0.3665], ["O", 0.7654, 0.6158, 0.413], ["O", 0.0662, 0.0404, 0.6187], ["Nb", 0.5883, 0.1957, 0.0004], ["O", 0.7389, 0.5774, 0.007], ["O", 0.3747, 0.9403, 0.6503], ["Nb", 0.1136, 0.495, 0.3997], ["O", 0.4033, 0.1317, 0.2397], ["O", 0.2576, 0.1322, 0.499], ["Nb", 0.129, 0.6436, 0.7869], ["O", 0.9731, 0.811, 0.3045], ["O", 0.4928, 0.8053, 0.544], ["O", 0.0797, 0.2914, 0.7181], ["O", 0.0937, 0.3901, 0.2965], ["O", 0.4183, 0.9049, 0.1051], ["O", 0.1768, 0.7525, 0.2094], ["Nb", 0.3324, 0.7939, 0.1853], ["Nb", 0.169, 0.4079, 0.6685], ["O", 0.101, 0.9826, 0.373], ["O", 0.8736, 0.9061, 0.7426], ["O", 0.0382, 0.1752, 0.1686], ["O", 0.4819, 0.2971, 0.8969], ["O", 0.7743, 0.8018, 0.0837], ["O", 0.6295, 0.1163, 0.3323], ["Nb", 0.4016, 0.6671, 0.9233], ["O", 0.4029, 0.7497, 0.311], ["Nb", 0.458, 0.39, 0.7859], ["O", 0.281, 0.7756, 0.4981], ["Nb", 0.7496, 0.4405, 0.681], ["O", 0.0752, 0.0179, 0.8725], ["Hf", 0.8515, 0.7349, 0.7034], ["Nb", 0.5151, 0.9684, 0.5752], ["Nb", 0.0533, 0.1057, 0.0309], ["O", 0.9881, 0.7038, 0.7992], ["O", 0.216, 0.0903, 0.0511], ["Nb", 0.6366, 0.7543, 0.4701], ["O", 0.9035, 0.4367, 0.9501], ["O", 0.4597, 0.2985, 0.6493], ["Nb", 0.5373, 0.231, 0.2895], ["Nb", 0.3781, 0.242, 0.526], ["Nb", 0.3314, 0.7877, 0.6541], ["Nb", 0.9516, 0.2657, 0.2761], ["O", 0.7623, 0.8192, 0.3818], ["O", 0.8757, 0.3915, 0.3672], ["O", 0.0371, 0.2111, 0.4182], ["O", 0.8165, 0.9706, 0.2366], ["O", 0.2345, 0.6482, 0.8993], ["O", 0.6519, 0.1507, 0.8637], ["O", 0.0703, 0.4343, 0.5321], ["O", 0.6678, 0.0934, 0.0836], ["O", 0.6937, 0.3313, 0.0071], ["O", 0.0337, 0.2401, 0.9402], ["O", 0.9326, 0.7544, 0.5481], ["Nb", 0.3768, 0.6572, 0.4539], ["Nb", 0.7004, 0.7235, 0.9733], ["O", 0.6211, 0.9862, 0.683], ["O", 0.077, 0.4771, 0.8133], ["Nb", 0.7507, 0.0077, 0.3708], ["O", 0.4753, 0.107, 0.5222], ["O", 0.7074, 0.7444, 0.6004], ["O", 0.256, 0.9428, 0.2223], ["O", 0.8435, 0.172, 0.3054], ["O", 0.7225, 0.4176, 0.5352], ["O", 0.0029, 0.6029, 0.3731], ["O", 0.4437, 0.5297, 0.8774], ["O", 0.6094, 0.446, 0.7492], ["O", 0.8407, 0.0286, 0.4822], ["O", 0.9022, 0.0598, 0.0074], ["O", 0.7435, 0.7288, 0.8269], ["O", 0.7382, 0.49, 0.211], ["O", 0.8929, 0.3477, 0.1505], ["O", 0.2681, 0.5542, 0.4016], ["O", 0.2993, 0.4021, 0.7623], ["O", 0.8307, 0.5677, 0.6849], ["Nb", 0.7884, 0.432, 0.0669], ["Nb", 0.9863, 0.0178, 0.7518], ["O", 0.6133, 0.9289, 0.448], ["O", 0.1726, 0.5727, 0.6557], ["O", 0.4508, 0.114, 0.014], ["O", 0.5431, 0.2761, 0.1457], ["Nb", 0.0987, 0.8866, 0.2399], ["O", 0.0504, 0.9473, 0.1124], ["Nb", 0.9805, 0.3523, 0.844], ["Nb", 0.8964, 0.7204, 0.4062], ["O", 0.5401, 0.631, 0.4309], ["Hf", 0.7323, 0.0237, 0.799], ["O", 0.4246, 0.2963, 0.393], ["O", 0.3556, 0.6832, 0.0775], ["O", 0.3861, 0.6337, 0.6078], ["O", 0.4046, 0.7604, 0.7989], ["Nb", 0.3525, 0.0508, 0.1202], ["O", 0.6285, 0.3504, 0.3465], ["O", 0.2627, 0.3448, 0.5551], ["O", 0.1915, 0.7816, 0.7195], ["Nb", 0.1102, 0.094, 0.4765], ["O", 0.8759, 0.1188, 0.7744]]}, "structure_after_r2scan": {"lattice_angstrom": [[11.636, -0.373, -0.512], [-0.373, 11.812, -0.104], [-0.512, -0.104, 12.251]], "sites_fractional": [["O", 0.8309, 0.351, 0.7192], ["O", 0.565, 0.7214, 0.9823], ["O", 0.7173, 0.93, 0.9577], ["Hf", 0.8044, 0.9858, 0.1073], ["Nb", 0.7389, 0.4347, 0.3659], ["O", 0.8229, 0.5717, 0.4228], ["O", 0.063, 0.018, 0.6188], ["Nb", 0.5822, 0.1935, 0.0135], ["O", 0.7687, 0.5923, 0.0156], ["O", 0.4185, 0.9685, 0.6688], ["Nb", 0.1293, 0.4731, 0.4514], ["O", 0.4196, 0.0847, 0.2478], ["O", 0.2325, 0.1164, 0.5137], ["Nb", 0.1467, 0.662, 0.7417], ["O", 0.9801, 0.7735, 0.3003], ["O", 0.4991, 0.8562, 0.5328], ["O", 0.0675, 0.2314, 0.7151], ["O", 0.0818, 0.3962, 0.3218], ["O", 0.387, 0.8714, 0.0831], ["O", 0.1334, 0.7351, 0.1479], ["Nb", 0.2974, 0.7552, 0.1578], ["Nb", 0.1371, 0.3734, 0.6782], ["O", 0.0997, 0.9573, 0.3647], ["O", 0.8818, 0.9447, 0.7538], ["O", 0.0577, 0.1987, 0.1617], ["O", 0.4702, 0.2825, 0.8958], ["O", 0.8099, 0.8127, 0.1051], ["O", 0.6471, 0.1657, 0.3453], ["Nb", 0.4151, 0.6642, 0.9158], ["O", 0.3593, 0.7135, 0.2905], ["Nb", 0.4463, 0.374, 0.785], ["O", 0.2905, 0.778, 0.4949], ["Nb", 0.7289, 0.4548, 0.6673], ["O", 0.0863, 0.0374, 0.8738], ["Hf", 0.8613, 0.7626, 0.7111], ["Nb", 0.5435, 0.0132, 0.5821], ["Nb", 0.0549, 0.1205, 0.0251], ["O", 0.0079, 0.7071, 0.7828], ["O", 0.209, 0.0748, 0.0647], ["Nb", 0.6515, 0.8014, 0.4733], ["O", 0.8732, 0.401, 0.9413], ["O", 0.4273, 0.2793, 0.6547], ["Nb", 0.5085, 0.2351, 0.2951], ["Nb", 0.3427, 0.2349, 0.5174], ["Nb", 0.3752, 0.8085, 0.6484], ["Nb", 0.9693, 0.2702, 0.2628], ["O", 0.7799, 0.7856, 0.397], ["O", 0.843, 0.3274, 0.355], ["O", 0.0453, 0.196, 0.3953], ["O", 0.7263, 0.9479, 0.2513], ["O", 0.2443, 0.6444, 0.8628], ["O", 0.6567, 0.1594, 0.8883], ["O", 0.0322, 0.3952, 0.5464], ["O", 0.6777, 0.1066, 0.0961], ["O", 0.6655, 0.349, 0.0319], ["O", 0.0544, 0.2521, 0.9461], ["O", 0.9492, 0.7637, 0.565], ["Nb", 0.3823, 0.6672, 0.451], ["Nb", 0.7267, 0.7454, 0.984], ["O", 0.6574, 0.0335, 0.6964], ["O", 0.0501, 0.4415, 0.7914], ["Nb", 0.7614, 0.0568, 0.3547], ["O", 0.4826, 0.1337, 0.5091], ["O", 0.7127, 0.7849, 0.6111], ["O", 0.2437, 0.9106, 0.2167], ["O", 0.8621, 0.1282, 0.2475], ["O", 0.6984, 0.4174, 0.5228], ["O", 0.0561, 0.6066, 0.431], ["O", 0.4467, 0.5262, 0.8668], ["O", 0.5946, 0.4382, 0.741], ["O", 0.8946, 0.0397, 0.4529], ["O", 0.8913, 0.0804, 0.9932], ["O", 0.7805, 0.7511, 0.848], ["O", 0.7463, 0.489, 0.2181], ["O", 0.9066, 0.3648, 0.1524], ["O", 0.2887, 0.5345, 0.4314], ["O", 0.2796, 0.3839, 0.7635], ["O", 0.8036, 0.5944, 0.6817], ["Nb", 0.7858, 0.4469, 0.0766], ["Nb", 0.0042, 0.0655, 0.7476], ["O", 0.6561, 0.9733, 0.4643], ["O", 0.1666, 0.5479, 0.6379], ["O", 0.4455, 0.0895, 0.0183], ["O", 0.5084, 0.2642, 0.1523], ["Nb", 0.0809, 0.8683, 0.2243], ["O", 0.9976, 0.9625, 0.1337], ["Nb", 0.9458, 0.3282, 0.8407], ["Nb", 0.9225, 0.7025, 0.4269], ["O", 0.5499, 0.6759, 0.4246], ["Hf", 0.7565, 0.0425, 0.8411], ["O", 0.378, 0.2769, 0.3765], ["O", 0.3493, 0.6522, 0.0565], ["O", 0.4299, 0.6635, 0.6066], ["O", 0.422, 0.7698, 0.7987], ["Nb", 0.3518, 0.0218, 0.1184], ["O", 0.5835, 0.3829, 0.3348], ["O", 0.2368, 0.3502, 0.5447], ["O", 0.2174, 0.7926, 0.6884], ["Nb", 0.0663, 0.0626, 0.4653], ["O", 0.8829, 0.161, 0.7958]]}, "run_times": ["r²SCAN and HSE06 on the channel's crystal in our DFT code (8 atoms): 44 s on 16 vCPUs (Intel Xeon).", "melt and quench of the insulator on the channel with PET-MAD, 10 runs (228 atoms): 1,002 to 1,416 s each on 16 vCPUs (AMD EPYC).", "r²SCAN relaxation of the stack in our DFT code, 10 runs (228 atoms): 453 to 1,365 s each on 16 vCPUs (AMD EPYC, Intel Xeon).", "melt, quench and vibrations of the glass with PET-MAD, on its energy's gradient, 6 runs (100 atoms): 2,597 to 3,628 s each on 4 vCPUs (AMD EPYC, Intel Xeon).", "r²SCAN relaxation of the glass in our DFT code, 6 runs (100 atoms): 145 to 1,783 s each on 16 vCPUs (AMD EPYC, Intel Xeon).", "levels of the glass in our DFT code, once with HSE06 and twice with dielectric-dependent PBE0, 6 runs (100 atoms): 257 to 800 s each on 16 vCPUs (AMD EPYC, Intel Xeon)."]}